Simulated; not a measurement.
{"series": "Fluorite oxides with 2 Ca on cation sites and 2 anion vacancies, in a cell of 32 formula units, as a (001) film at -2% strain", "what_changes": "the host", "about": "These values are gathered from the members' own records, and the series may have further members that aren't given here. A pair of members is compared in the methods that have both. The methods disagree on it if two put it in opposite orders, each by more than any stated margin, and it's otherwise too close to tell if one is within that margin. Signs are counted likewise. A percentage is null where the mean size is within the margin. Agreement between methods doesn't show that they're right.", "quantities": [{"quantity": "the monoclinic (P2₁/c) phase's energy over that of the polar phase in the film's named orientation, in meV per formula unit", "methods_and_checks": ["DFT, from structures that the learned potential PET-MAD proposed. Each semilocal functional has its own relaxations, and any other method is a single point on those of r²SCAN+rVV10. A film is a bulk cell, strained from its own composition's stress-free polar phase. This phase takes its lowest orientation on that plane in r²SCAN+rVV10, while the polar one that it's set against isn't turned. The other methods mostly keep that orientation, which needn't be their lowest. The nearest checks against measurements follow, for r²SCAN+rVV10. The tetragonal phase's energy over the monoclinic's at 0 K, against the heats of that change in hot HfO2 and ZrO2: 28% too high on 2 values (mark 30%); the change is 98% off. This missed our marks. Whether the dopants with which one lab found a high remanent polarisation (Y, La, Sr, Ba, Nd, Sm and Er) favour polar over monoclinic HfO2, at 6.25%, more than those with a low one (Al, Ga, In, Mg, Co and Ni): 42 of 42 pairs go the right way. This met our marks. The order within either group wasn't tested. Which way HfO2's phases move with more Y, Sr, Ba, Mg or Ce, against experiment: 5 of 6 go the right way. This met our marks. The wrong one is Mg's."], "members": [{"member": "Hf0.5Zr0.5O2", "r²SCAN": -25.9, "PBEsol": -26.0, "LDA": -12.7, "HSE06": -33.0}, {"member": "HfO2", "r²SCAN": -25.6, "PBEsol": -25.6, "LDA": -14.3, "HSE06": -31.3}, {"member": "ZrO2", "note": "No value, as the polar phase relaxed to a structure nearer to the cubic phase."}]}, {"quantity": "the tetragonal (P4₂/nmc) phase's energy over that of the polar phase in the film's named orientation, in meV per formula unit", "methods_and_checks": ["DFT, from structures that the learned potential PET-MAD proposed. Each semilocal functional has its own relaxations, and any other method is a single point on those of r²SCAN+rVV10. A film is a bulk cell, strained from its own composition's stress-free polar phase. This phase takes its lowest orientation on that plane in r²SCAN+rVV10, while the polar one that it's set against isn't turned. The other methods mostly keep that orientation, which needn't be their lowest. The nearest checks against measurements follow, for r²SCAN+rVV10. The tetragonal phase's energy over the monoclinic's at 0 K, against the heats of that change in hot HfO2 and ZrO2: 28% too high on 2 values (mark 30%); the change is 98% off. This missed our marks. Whether the dopants with which one lab found a high remanent polarisation (Y, La, Sr, Ba, Nd, Sm and Er) favour polar over monoclinic HfO2, at 6.25%, more than those with a low one (Al, Ga, In, Mg, Co and Ni): 42 of 42 pairs go the right way. This met our marks. The order within either group wasn't tested. Which way HfO2's phases move with more Y, Sr, Ba, Mg or Ce, against experiment: 5 of 6 go the right way. This met our marks. The wrong one is Mg's."], "members": [{"member": "Hf0.5Zr0.5O2", "note": "Its own record lists a doubt. The cell that is listed as tetragonal is so only on average. It has distorted with the cell's own period, and only 40% of the Hf and Zr that could have eight bonds keep them. An undistorted tetragonal phase would lie higher.", "r²SCAN": -17.8, "PBEsol": -22.2, "LDA": -34.0, "HSE06": -23.0}, {"member": "HfO2", "note": "Its own record lists a doubt. The cell that is listed as tetragonal is so only on average. It has distorted with the cell's own period, and only 36% of the Hf and Zr that could have eight bonds keep them. An undistorted tetragonal phase would lie higher.", "r²SCAN": -4.0, "PBEsol": -7.6, "LDA": -14.5, "HSE06": -10.7}, {"member": "ZrO2", "note": "No value, as the polar phase relaxed to a structure nearer to the cubic phase."}]}, {"quantity": "the best-oriented polar phase's energy over that of the polar phase in the film's named orientation, in meV per formula unit", "methods_and_checks": ["DFT, from structures that the learned potential PET-MAD proposed. Each semilocal functional has its own relaxations, and any other method is a single point on those of r²SCAN+rVV10. A film is a bulk cell, strained from its own composition's stress-free polar phase. This phase takes its lowest orientation on that plane in r²SCAN+rVV10, while the polar one that it's set against isn't turned. The other methods mostly keep that orientation, which needn't be their lowest. The nearest checks against measurements follow, for r²SCAN+rVV10. The tetragonal phase's energy over the monoclinic's at 0 K, against the heats of that change in hot HfO2 and ZrO2: 28% too high on 2 values (mark 30%); the change is 98% off. This missed our marks. Whether the dopants with which one lab found a high remanent polarisation (Y, La, Sr, Ba, Nd, Sm and Er) favour polar over monoclinic HfO2, at 6.25%, more than those with a low one (Al, Ga, In, Mg, Co and Ni): 42 of 42 pairs go the right way. This met our marks. The order within either group wasn't tested. Which way HfO2's phases move with more Y, Sr, Ba, Mg or Ce, against experiment: 5 of 6 go the right way. This met our marks. The wrong one is Mg's."], "members": [{"member": "Hf0.5Zr0.5O2", "r²SCAN+rVV10": -25.1, "r²SCAN": -24.1, "PBEsol": -23.7, "LDA": -25.1, "HSE06": -27.9}, {"member": "HfO2", "r²SCAN+rVV10": -25.2, "r²SCAN": -24.4, "PBEsol": -24.0, "LDA": -25.3, "HSE06": -33.4}, {"member": "ZrO2", "note": "No value, as the polar phase relaxed to a structure nearer to the cubic phase."}], "agreement": {"margin": 2.0, "all methods": {"on_each_member's_sign": {"agree": 2, "disagree": 0}, "on_each_pair's_order": {"agree": 0, "disagree": 0, "too_close_to_tell": 1}}, "r²SCAN against r²SCAN+rVV10": {"on_each_member's_sign": {"agree": 2, "disagree": 0}, "on_each_pair's_order": {"agree": 0, "disagree": 0, "too_close_to_tell": 1}, "mean_difference": 0.9, "mean_absolute_difference_as_percent_of_the_mean_size": 3.6, "mean_absolute_difference_in_changes_between_members_as_percent_of_their_mean_size": null}, "PBEsol against r²SCAN+rVV10": {"on_each_member's_sign": {"agree": 2, "disagree": 0}, "on_each_pair's_order": {"agree": 0, "disagree": 0, "too_close_to_tell": 1}, "mean_difference": 1.3, "mean_absolute_difference_as_percent_of_the_mean_size": 5.2, "mean_absolute_difference_in_changes_between_members_as_percent_of_their_mean_size": null}, "LDA against r²SCAN+rVV10": {"on_each_member's_sign": {"agree": 2, "disagree": 0}, "on_each_pair's_order": {"agree": 0, "disagree": 0, "too_close_to_tell": 1}, "mean_difference": -0.05, "mean_absolute_difference_as_percent_of_the_mean_size": 0.2, "mean_absolute_difference_in_changes_between_members_as_percent_of_their_mean_size": null}, "HSE06 against r²SCAN+rVV10": {"on_each_member's_sign": {"agree": 2, "disagree": 0}, "on_each_pair's_order": {"agree": 0, "disagree": 0, "too_close_to_tell": 1}, "mean_difference": -5.5, "mean_absolute_difference_as_percent_of_the_mean_size": 21.9, "mean_absolute_difference_in_changes_between_members_as_percent_of_their_mean_size": null}}}, {"quantity": "the polar phase's gap, in eV", "methods_and_checks": ["DFT, from structures that the learned potential PET-MAD proposed. Each semilocal functional has its own relaxations, and any other method is a single point on those of r²SCAN+rVV10. A film is a bulk cell, strained from its own composition's stress-free polar phase. The gap counts a defect's level. The nearest checks against measurements follow. The HSE06 gap, against a film of Hf0.5Zr0.5O2: 6% too high on 1 value (mark 10%). This met our marks."], "members": [{"member": "Hf0.5Zr0.5O2", "r²SCAN+rVV10": 4.02, "r²SCAN": 4.09, "PBEsol": 3.6, "LDA": 3.58, "HSE06": 5.16}, {"member": "HfO2", "r²SCAN+rVV10": 4.04, "r²SCAN": 4.12, "PBEsol": 3.62, "LDA": 3.59, "HSE06": 5.2}, {"member": "ZrO2", "note": "No value, as the polar phase relaxed to a structure nearer to the cubic phase."}], "agreement": {"margin": 0.03, "all methods": {"on_each_member's_sign": {"agree": 2, "disagree": 0}, "on_each_pair's_order": {"agree": 0, "disagree": 0, "too_close_to_tell": 1}}, "r²SCAN against r²SCAN+rVV10": {"on_each_member's_sign": {"agree": 2, "disagree": 0}, "on_each_pair's_order": {"agree": 0, "disagree": 0, "too_close_to_tell": 1}, "mean_difference": 0.075, "mean_absolute_difference_as_percent_of_the_mean_size": 1.9, "mean_absolute_difference_in_changes_between_members_as_percent_of_their_mean_size": null}, "PBEsol against r²SCAN+rVV10": {"on_each_member's_sign": {"agree": 2, "disagree": 0}, "on_each_pair's_order": {"agree": 0, "disagree": 0, "too_close_to_tell": 1}, "mean_difference": -0.42, "mean_absolute_difference_as_percent_of_the_mean_size": 10.4, "mean_absolute_difference_in_changes_between_members_as_percent_of_their_mean_size": null}, "LDA against r²SCAN+rVV10": {"on_each_member's_sign": {"agree": 2, "disagree": 0}, "on_each_pair's_order": {"agree": 0, "disagree": 0, "too_close_to_tell": 1}, "mean_difference": -0.445, "mean_absolute_difference_as_percent_of_the_mean_size": 11.0, "mean_absolute_difference_in_changes_between_members_as_percent_of_their_mean_size": null}, "HSE06 against r²SCAN+rVV10": {"on_each_member's_sign": {"agree": 2, "disagree": 0}, "on_each_pair's_order": {"agree": 0, "disagree": 0, "too_close_to_tell": 1}, "mean_difference": 1.15, "mean_absolute_difference_as_percent_of_the_mean_size": 28.5, "mean_absolute_difference_in_changes_between_members_as_percent_of_their_mean_size": null}}}, {"quantity": "the barrier to uniform reversal across the cation planes, in meV per formula unit", "methods_and_checks": ["DFT, from structures that the learned potential PET-MAD proposed. Each semilocal functional has its own relaxations, and any other method is a single point on those of r²SCAN+rVV10. A film is a bulk cell, strained from its own composition's stress-free polar phase. A barrier is its top over the starting state, so it leaves out the larger climb from any lower structure on the way. Barriers have no measured values. The nearest checks against measurements follow, for r²SCAN+rVV10. The steepest slope of a uniform reversal's energy against its polarisation, on the route where it's least, against the coercive fields along c of (111) HfO2 films with Ce, Y or Zr: 7.7 times as large on 5 values (mark 50%). This missed our marks. Films switch by nuclei and moving walls."], "members": [{"member": "Hf0.5Zr0.5O2", "r²SCAN+rVV10": 124.1, "r²SCAN": 134.3, "PBEsol": 122.6, "LDA": 121.8, "HSE06": 146.4}, {"member": "HfO2", "r²SCAN+rVV10": 133.6, "r²SCAN": 143.8, "PBEsol": 131.6, "LDA": 129.1, "HSE06": 151.1}, {"member": "ZrO2", "note": "No value, as the polar phase relaxed to a structure nearer to the cubic phase."}], "agreement": {"margin": 2.0, "all methods": {"on_each_member's_sign": {"agree": 2, "disagree": 0}, "on_each_pair's_order": {"agree": 1, "disagree": 0}}, "r²SCAN against r²SCAN+rVV10": {"on_each_member's_sign": {"agree": 2, "disagree": 0}, "on_each_pair's_order": {"agree": 1, "disagree": 0}, "mean_difference": 10.2, "mean_absolute_difference_as_percent_of_the_mean_size": 7.9, "mean_absolute_difference_in_changes_between_members_as_percent_of_their_mean_size": 0.0}, "PBEsol against r²SCAN+rVV10": {"on_each_member's_sign": {"agree": 2, "disagree": 0}, "on_each_pair's_order": {"agree": 1, "disagree": 0}, "mean_difference": -1.75, "mean_absolute_difference_as_percent_of_the_mean_size": 1.4, "mean_absolute_difference_in_changes_between_members_as_percent_of_their_mean_size": 5.3}, "LDA against r²SCAN+rVV10": {"on_each_member's_sign": {"agree": 2, "disagree": 0}, "on_each_pair's_order": {"agree": 1, "disagree": 0}, "mean_difference": -3.4, "mean_absolute_difference_as_percent_of_the_mean_size": 2.6, "mean_absolute_difference_in_changes_between_members_as_percent_of_their_mean_size": 23.2}, "HSE06 against r²SCAN+rVV10": {"on_each_member's_sign": {"agree": 2, "disagree": 0}, "on_each_pair's_order": {"agree": 1, "disagree": 0}, "mean_difference": 19.9, "mean_absolute_difference_as_percent_of_the_mean_size": 15.4, "mean_absolute_difference_in_changes_between_members_as_percent_of_their_mean_size": 50.5}}}, {"quantity": "the barrier on the lowest free path found, in meV per formula unit", "methods_and_checks": ["DFT, from structures that the learned potential PET-MAD proposed. Each semilocal functional has its own relaxations, and any other method is a single point on those of r²SCAN+rVV10. A film is a bulk cell, strained from its own composition's stress-free polar phase. A barrier is its top over the starting state, so it leaves out the larger climb from any lower structure on the way. On a free path the rows of atoms needn't reverse in step, so its barrier depends on the cell's size. The main method is r²SCAN+rVV10. The other methods have only the saddle that is highest in the main one. Barriers have no measured values. The nearest checks against measurements follow, for r²SCAN+rVV10. The steepest slope of a uniform reversal's energy against its polarisation, on the route where it's least, against the coercive fields along c of (111) HfO2 films with Ce, Y or Zr: 7.7 times as large on 5 values (mark 50%). This missed our marks. Films switch by nuclei and moving walls."], "members": [{"member": "Hf0.5Zr0.5O2", "note": "Not every route had a reversed state to search towards. Its own record lists a doubt. In PET-MAD the free path passes through a structure 28 meV per formula unit below both polar states. The barrier that is given counts from the start, and the climb out of that structure is larger.", "r²SCAN+rVV10": 17.3, "r²SCAN": 18.2, "PBEsol": 17.4, "LDA": 19.2, "HSE06": 20.6}, {"member": "HfO2", "note": "Its own record lists a doubt. In PET-MAD the free path passes through a structure 31 meV per formula unit below both polar states. The barrier that is given counts from the start, and the climb out of that structure is larger.", "r²SCAN+rVV10": 28.1, "r²SCAN": 27.4, "PBEsol": 25.9, "LDA": 28.7, "HSE06": 29.0}, {"member": "ZrO2", "note": "No value, as the polar phase relaxed to a structure nearer to the cubic phase."}], "agreement": {"margin": 2.0, "all methods": {"on_each_member's_sign": {"agree": 2, "disagree": 0}, "on_each_pair's_order": {"agree": 1, "disagree": 0}}, "r²SCAN against r²SCAN+rVV10": {"on_each_member's_sign": {"agree": 2, "disagree": 0}, "on_each_pair's_order": {"agree": 1, "disagree": 0}, "mean_difference": 0.1, "mean_absolute_difference_as_percent_of_the_mean_size": 3.5, "mean_absolute_difference_in_changes_between_members_as_percent_of_their_mean_size": 14.8}, "PBEsol against r²SCAN+rVV10": {"on_each_member's_sign": {"agree": 2, "disagree": 0}, "on_each_pair's_order": {"agree": 1, "disagree": 0}, "mean_difference": -1.05, "mean_absolute_difference_as_percent_of_the_mean_size": 5.1, "mean_absolute_difference_in_changes_between_members_as_percent_of_their_mean_size": 21.3}, "LDA against r²SCAN+rVV10": {"on_each_member's_sign": {"agree": 2, "disagree": 0}, "on_each_pair's_order": {"agree": 1, "disagree": 0}, "mean_difference": 1.25, "mean_absolute_difference_as_percent_of_the_mean_size": 5.5, "mean_absolute_difference_in_changes_between_members_as_percent_of_their_mean_size": 12.0}, "HSE06 against r²SCAN+rVV10": {"on_each_member's_sign": {"agree": 2, "disagree": 0}, "on_each_pair's_order": {"agree": 1, "disagree": 0}, "mean_difference": 2.1, "mean_absolute_difference_as_percent_of_the_mean_size": 9.3, "mean_absolute_difference_in_changes_between_members_as_percent_of_their_mean_size": 22.2}}}, {"quantity": "the polarisation that reverses across the cation planes, in μC/cm²", "methods_and_checks": ["DFT, from structures that the learned potential PET-MAD proposed. Each semilocal functional has its own relaxations, and any other method is a single point on those of r²SCAN+rVV10. A film is a bulk cell, strained from its own composition's stress-free polar phase. The nearest checks against measurements follow, for r²SCAN+rVV10. The polarisation by the tetragonal route, against spontaneous ones inferred from Y-doped HfO2 films: 12% off on 3 values (mark 20%). This met our marks. That polarisation, against √3 times the remanent one of (111) HfO2 films with Ce, Y or Zr: 2.1 times as large on 5 values (mark 20%); the changes are 46% off; 2 of 2 go the right way. This missed our marks. A remanent value counts only the part of a film that is polar and switches."], "members": [{"member": "Hf0.5Zr0.5O2", "r²SCAN+rVV10": 63.7, "r²SCAN": 64.1, "PBEsol": 63.6, "LDA": 65.1}, {"member": "HfO2", "r²SCAN+rVV10": 64.1, "r²SCAN": 64.6, "PBEsol": 64.0, "LDA": 64.7}, {"member": "ZrO2", "note": "No value, as the polar phase relaxed to a structure nearer to the cubic phase."}], "agreement": {"margin": 0.3, "all methods": {"on_each_member's_sign": {"agree": 2, "disagree": 0}, "on_each_pair's_order": {"agree": 0, "disagree": 1}}, "r²SCAN against r²SCAN+rVV10": {"on_each_member's_sign": {"agree": 2, "disagree": 0}, "on_each_pair's_order": {"agree": 1, "disagree": 0}, "mean_difference": 0.45, "mean_absolute_difference_as_percent_of_the_mean_size": 0.7, "mean_absolute_difference_in_changes_between_members_as_percent_of_their_mean_size": 25.0}, "PBEsol against r²SCAN+rVV10": {"on_each_member's_sign": {"agree": 2, "disagree": 0}, "on_each_pair's_order": {"agree": 1, "disagree": 0}, "mean_difference": -0.1, "mean_absolute_difference_as_percent_of_the_mean_size": 0.2, "mean_absolute_difference_in_changes_between_members_as_percent_of_their_mean_size": 0.0}, "LDA against r²SCAN+rVV10": {"on_each_member's_sign": {"agree": 2, "disagree": 0}, "on_each_pair's_order": {"agree": 0, "disagree": 1}, "mean_difference": 1.0, "mean_absolute_difference_as_percent_of_the_mean_size": 1.6, "mean_absolute_difference_in_changes_between_members_as_percent_of_their_mean_size": 200.0}}}]}